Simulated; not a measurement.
{"formula": "Ag7Al3", "space_group": "Pmm2", "property": "optical response and colour of a metal", "method": {"name": "r²SCAN", "program": "dft", "known_error": "In our tests on 21 metals, its reflectance near 633 nm missed the measured one by 4 percentage points in the median, but by 19 to 28 in copper, TiN and AuAl₂, and in an earlier test by 38 in VN."}, "notes": ["The spectrum is that of independent particles, without local fields or spin–orbit coupling. The free electrons' damping isn't calculated, but taken as 0.1 eV. The transitions between bands are smeared by 0.1 eV, and their lifetimes, which would smooth peaks and dips, are left out.", "A reflectance is a flat surface's at normal incidence, and the colour is that of its mirror reflection in daylight. They and ε are means over polarisations. The film is free-standing and has that mean ε, and the sunlight is AM1.5G. The sphere is far smaller than the wavelength, and a value for a range is a mean over photon energy.", "r²SCAN puts the filled d bands of Ag too high, so any transitions from them begin too low, in a true metal by some tenths of an eV.", "The lowest plasmon is taken as the first energy at which ε₁ rises through zero with an ε₂ under 2, or under 5 if that zero is sharp. The strongest peak of energy loss can lie far higher. Over 8 eV ε₁ often grazes zero, so the plasmon can be many eV wide, and another zero could have counted. Its energy hasn't been tested against measurement."], "values": {"unscreened_plasma_energy_of_free_electrons_eV": 5.95, "least_unscreened_plasma_energy_over_polarisations_eV": 4.86, "polarisation_of_plasmon_and_onset": "along b", "lowest_plasmon_eV": 8.81, "interband_onset_eV": null, "reflectance_percent": {"450 nm": 80, "550 nm": 79, "633 nm": 80, "650 nm": 79}, "permittivity_at_633_nm": {"ε1": -25, "ε2": 21}, "interband_ε2": {"0.5 eV": 156, "0.75 eV": 105, "1 eV": 56, "1.25 eV": 30, "1.5 eV": 24, "2 eV": 18, "3 eV": 4.8, "5 eV": 3.6}, "plasmonic_quality_−ε1/ε2_at_633_nm": 1.2, "colour_CIELAB": {"L*": 91, "a*": 1, "b*": -1, "C*": 1}, "sunlight_absorbed_by_an_opaque_piece_percent": 19, "daylight_through_a_10_nm_film_percent": 21, "width_of_hyperbolic_range_eV": 0.0, "absorption_of_a_small_sphere_in_water_um2_per_um3": {"400 to 700 nm": 10, "700 to 1350 nm": 2.3}, "mean_interband_ε2_from_800_to_2500_nm": 68}, "structure": {"cell": {"a": 2.94, "b": 4.007, "c": 14.24}, "sites": [["Ag", "1a", 0, 0, 0], ["Ag", "1a", 0, 0, 0.1993], ["Ag", "1a", 0, 0, 0.4077], ["Ag", "1a", 0, 0, 0.6132], ["Ag", "1d", 0.5, 0.5, 0.3053], ["Ag", "1d", 0.5, 0.5, 0.511], ["Ag", "1d", 0.5, 0.5, 0.7198], ["Al", "1a", 0, 0, 0.8071], ["Al", "1d", 0.5, 0.5, 0.1091], ["Al", "1d", 0.5, 0.5, 0.9097]], "relaxed_in": "r²SCAN", "starting_structure": "a calculated one from the Alexandria database"}, "ground_state": {"method": "r²SCAN", "program": "dft", "energy_above_hull_meV_per_atom": 53, "magnetic_order": "none"}, "notes_on_the_results": {"notes": ["The free electrons' plasma energy is 5.95 eV (5.9 along a, 6.9 along b and 4.9 along c). The plasmon is given for light polarised along b, where the crystal conducts best. With the transitions between bands, the lowest plasmon lies at 8.81 eV, where that polarisation's ε₁ rises through zero and ε₂, with the free electrons' part, is 1.8.", "For light polarised along b, the ε₂ of the transitions between bands is already over 1 at 0.3 eV, the lowest energy that is looked at, so no onset is given. A clear window, in which it stays under 1 just above the plasmon, is looked for only where the plasmon lies under 5 eV.", "At 633 nm, depending on the polarisation, it reflects 84% along a, 78% along b and 77% along c, a contrast of 6 points by the unrounded values.", "The absorption of a small sphere of it in water has no strong, clear peak between 0.5 and 5 eV, but rises to 132 μm² per μm³ by 5 eV. The sphere's plasmon needs ε₁ near −3.5 and a small ε₂.", "The remaining notes are on the crystal's structure and ground state.", "Another structure of this formula, one from Alexandria in space group C2/m, lies 24 meV per atom below the crystal."]}, "run_times": {"this_property": ["r²SCAN single point with independent-particle optics (10 atoms, 352 k-points, 176-point k-mesh for the optics, 124 bands, k·p interpolation between the k-points): 2.4 min on 4 vCPUs (Intel Xeon)."]}}